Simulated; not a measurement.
{"formula": "MgPd2PtO6", "space_group": "Cmmm", "property": "point defect", "of": {"defect": "interstitial O"}, "method": {"name": "r²SCAN supercell at one k-point, searched from several starting structures in PBEsol, relaxed in VASP, given its energies by single points in our DFT code, corrected for its size, and set against HSE06's band edges", "program": "VASP 6.6.1 for the supercells' structures, with our DFT code for their energies, our DFT code for the band edges and the permittivity, and pydefect 0.10.1 for the correction", "known_error": "This sort of defect wasn't checked systematically, but donors' levels deeper than 0.1 eV were 0.4 eV from measured ones on average, and anion vacancies' 0.6 eV; formation energies were 0.5 eV off for Schottky and Frenkel pairs, nearly all in halides, and a like calculation of neutral oxygen vacancies was 0.8 eV off; those tests had no host whose gap r²SCAN closes. All those tests but the oxygen vacancies' had VASP's energies for the supercells, and not our DFT code's. The cells weren't relaxed again in our DFT code, which would usually change the energies only slightly."}, "notes": ["Charges from +2 to −2 were calculated, in a supercell of 80 atoms whose images lie 9.5 Å apart. There, at one mean-value k-point, away from Γ, VASP relaxed 19 defect structures with PBEsol, and then, with r²SCAN, the best at each charge that the defect held. A relaxation stops, often at its first step in the second functional, once it is predicted to gain under 4 meV more in the first or 8 meV in the second, and that gain is counted. One that runs out of steps may have up to 50 meV left. The size correction (after Kumagai and Oba) uses a static permittivity of 18 to 28 by axis, from our DFT code's perturbation theory with r²SCAN. That functional gives this crystal a direct gap of only 0.07 eV, so the permittivity is a rough one, from a coarse k-mesh that avoids the points of high symmetry."], "caution": "Some of these results are doubtful; see the notes after them.", "structure": {"cell": {"a": 7.094, "b": 9.887, "c": 3.153}, "sites": [["Mg", "2a", 0, 0, 0], ["Pd", "4f", 0.25, 0.25, 0.5], ["Pt", "2b", 0.5, 0, 0], ["O", "4j", 0, 0.149, 0.5], ["O", "8p", 0.2101, 0.3737, 0]], "relaxed_in": "r²SCAN", "starting_structure": "a calculated one from the Open Quantum Materials Database"}, "values": {"host_band_gap_eV": 0.49, "stable_charges": [2, 0], "further_charges_may_be_stable": true, "transition_levels": [{"charges": "+2/0", "above_valence_band_eV": 0.05, "below_conduction_band_eV": 0.44}], "formation_energy_with_fermi_level_at_valence_band_top_eV": {"+2": 1.78, "0": 1.89}, "formation_energy_with_fermi_level_in_mid_gap_eV": 1.89, "growth_for_these_energies": {"chemical_potentials_from_elements_at_0_K_eV": {"O": -0.51}, "in_equilibrium_with": ["the phases into which the crystal would decompose, in its place", "solid MgPd₃O₆ (structure by analogy)", "solid PdO from the Materials Project", "solid Mg₆PdO₈ (structure by analogy)"]}}, "ground_state": {"method": "r²SCAN", "program": "our DFT code", "energy_above_hull_meV_per_atom": 39, "magnetic_order": "none"}, "notes_on_the_results": {"notes": ["Aligned by the mean electrostatic potential, HSE06's valence-band top lies 0.32 eV below r²SCAN's, and its conduction-band bottom 0.16 eV above r²SCAN's, whose gap is 0.01 eV with the supercell's settings. Since its bands meet or nearly do, r²SCAN's edges needn't be the same states as HSE06's, so whatever rests on them is rough. Spin–orbit coupling is left out, and may narrow that gap by up to a few tenths of an eV. Unless it is said below, a deep level stays put while those edges move, so its depth changes by that edge's shift.", "The formation energies and levels are from single points in our DFT code with r²SCAN, at the same k-point, on the structures that VASP relaxed: the perfect cell's and the defect's at charges of +2, +1, 0 and −2. The elements' energies are our DFT code's too, as the chemical potentials are. The structures, the spins and the orbitals that decide which states count are VASP's. So are r²SCAN's own gap and band edges above.", "The level (+2/0) takes more than one electron at once, and there the charge +1 lies at most 0.05 eV higher (which is what a free hole adds to the charge of 0), so the size of any negative U isn't known.", "At a charge of 0, it has 1 O at 1.41 Å. At a charge of +2, it has 2 Pt at 1.91 Å.", "By these energies the crystal can't form from O₂ at 1000 K and 1 bar (−1.10 eV for O), so, of the growths that its competing phases allow, the one that needs the least of that gas is taken, whether or not it is the best. These energies put the crystal 39 meV per atom above its competing phases of other formulas, so it is taken as level with them, which narrows the chemical potentials' range or fixes them. From its element at 0 K, whatever else that would form, it costs 0.51 eV less.", "That near the valence-band top, and at so high a charge, (+2/0) may not lie in the gap at all, given the error of the correction for the cell's size.", "With the Fermi level at the valence-band top, the formation energy is 5.15 eV at a charge of −2. By these runs that charge is never stable, and in a larger cell the defect may not keep it.", "The level (+2/0) lies inside r²SCAN's own valence band, and would leave the gap if it moved with that edge to HSE06's. Only its likeliest places were calculated, so a lower one may have been missed. Only the nearest neighbours are listed, so longer bonds may be left out.", "The remaining notes are on the crystal's structure and ground state.", "In r²SCAN, a gap as narrow as this crystal's is often half the real one, or less.", "Spin–orbit coupling takes the ground state's density of states at the Fermi level from 0.00 to 0.06 per eV per atom."]}, "run_times": {"this_property": ["Our DFT code, r²SCAN single point, 7 runs: from 8 s (10 atoms, 105 k-points) to 70 s (81 atoms, 1 k-point, spin-polarised, charged cell) on 4 vCPUs, summing to 3.4 min.", "Our DFT code, HSE06 single point with band energies, 2 runs (10 atoms, 150 k-points, bands at 4 k-points): 76 to 77 s each on 16 vCPUs (AMD EPYC).", "Our DFT code, HSE06 single point (10 atoms, 150 k-points): 38 s on 16 vCPUs (AMD EPYC).", "Our DFT code, r²SCAN single point with band energies (10 atoms, 189 k-points, bands at 4 k-points): 9 s on 4 vCPUs (AMD EPYC).", "Our DFT code, r²SCAN DFPT permittivity and Born charges with their ground state (10 atoms, 105 k-points): 1.7 min on 16 vCPUs (AMD EPYC).", "Our DFT code, r²SCAN DFPT Γ-point phonons with their ground state (10 atoms, 105 k-points): 9.4 min on 16 vCPUs (AMD EPYC).", "pydefect, finite-size charge corrections, 17 runs: 2 to 3 s each on 4 vCPUs (Intel Xeon), summing to 35 s.", "Its runs, timed or not, include those on the perfect crystal, and any on an element, but not those behind its hull of competing phases."]}}